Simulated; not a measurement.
{"formula": "MnCr2VO6", "space_group": "P1", "property": "electric field gradients and quadrupole couplings", "method": {"name": "r²SCAN+U (U = 1.7 eV on Mn, 1 eV on Cr and 1 eV on V)", "program": "dft", "known_error": "In our tests on 74 crystals, none a known magnet or with a U, 83 quadrupole couplings lay typically 10% from the measured ones, but small ones can be far off, and in four salts with nearly degenerate d orbitals Fe's Mössbauer splittings were mostly 1.6 to 3 times too large."}, "notes": ["The gradients are for atoms at rest. Vzz is the tensor's principal value of largest size. A coupling is the size of eQVzz/h, for the isotope's tabulated quadrupole moment Q (Stone, IAEA, INDC(NDS)-0833, 2021). A site's number counts its element's sites in the structure's order.", "The gradients are those of the magnetic state, whose order, uneven filling of the orbitals or slight distortion can give a site a gradient or an asymmetry that the structure's symmetry forbids. Where it makes a site's atoms differ, the largest is given. An NQR line leaves out the hyperfine field of that order, which would split it.", "The remaining notes are on the crystal's structure and ground state.", "In our tests on oxides, the gap in r²SCAN with a U missed measured ones by 0.5 eV on average, and was about as often too wide as too narrow.", "r²SCAN+U can choose the wrong magnetic order, or give one to a crystal that really has none."], "caution": "Some of these results are doubtful; see the notes after them.", "structure": {"cell": {"a": 5.017, "b": 5.059, "c": 5.446, "alpha": 62.02, "beta": 62.16, "gamma": 60.02}, "sites": [["Mn", "1a", 0, 0, 0], ["Cr", "1a", 0.2889, 0.2879, 0.1253], ["Cr", "1a", 0.7877, 0.7964, 0.6196], ["V", "1a", 0.4956, 0.4832, 0.5288], ["O", "1a", 0.0875, 0.4162, 0.8232], ["O", "1a", 0.1943, 0.8843, 0.3428], ["O", "1a", 0.409, 0.67, 0.8301], ["O", "1a", 0.5571, 0.2015, 0.3492], ["O", "1a", 0.6678, 0.0831, 0.8301], ["O", "1a", 0.8714, 0.5618, 0.3522]], "relaxed_in": "r²SCAN+U (U = 1.7 eV on Mn, 1 eV on Cr and 1 eV on V)", "starting_structure": "a calculated one from the Alexandria database"}, "values": {"sites": {"Mn": {"Vzz_1e21_V_per_m2": 3.35, "asymmetry": 0.19, "isotope": "55Mn", "quadrupole_coupling_size_MHz": 26.7, "highest_NQR_line_MHz": 7.96}, "Cr1": {"Vzz_1e21_V_per_m2": 1.83, "asymmetry": 0.28, "isotope": "53Cr", "quadrupole_coupling_size_MHz": 6.65, "highest_NQR_line_MHz": 3.37}, "Cr2": {"Vzz_1e21_V_per_m2": 1.72, "asymmetry": 0.85, "isotope": "53Cr", "quadrupole_coupling_size_MHz": 6.24, "highest_NQR_line_MHz": 3.48}, "V": {"Vzz_1e21_V_per_m2": 7.16, "asymmetry": 0.08, "Vzz_axis": "towards a neighbouring O", "isotope": "51V", "quadrupole_coupling_size_MHz": 9.0, "highest_NQR_line_MHz": 1.93}, "O1": {"Vzz_1e21_V_per_m2": -3.87, "asymmetry": 0.73, "isotope": "17O", "quadrupole_coupling_size_MHz": 2.4, "highest_NQR_line_MHz": 0.663}, "O2": {"Vzz_1e21_V_per_m2": -4.95, "asymmetry": 0.68, "isotope": "17O", "quadrupole_coupling_size_MHz": 3.06, "highest_NQR_line_MHz": 0.854}, "O3": {"Vzz_1e21_V_per_m2": -4.08, "asymmetry": 0.84, "isotope": "17O", "quadrupole_coupling_size_MHz": 2.53, "highest_NQR_line_MHz": 0.686}, "O4": {"Vzz_1e21_V_per_m2": -2.67, "asymmetry": 0.68, "isotope": "17O", "quadrupole_coupling_size_MHz": 1.65, "highest_NQR_line_MHz": 0.461}, "O5": {"Vzz_1e21_V_per_m2": -4.09, "asymmetry": 0.63, "isotope": "17O", "quadrupole_coupling_size_MHz": 2.53, "highest_NQR_line_MHz": 0.711}, "O6": {"Vzz_1e21_V_per_m2": 2.88, "asymmetry": 0.9, "isotope": "17O", "quadrupole_coupling_size_MHz": 1.78, "highest_NQR_line_MHz": 0.479}}}, "ground_state": {"method": "r²SCAN+U", "program": "dft", "energy_above_hull_meV_per_atom": 55, "magnetic_order": "ferrimagnetic"}, "notes_on_the_results": {"notes": ["By Löwdin's projections, V's d orbitals hold 3.17 electrons, and dxy + dx²−y² − (dxz + dyz)/2 − dz² is +0.54, with z along the axis of Vzz. These counts move charge from anions to cations, so they compare only between sites with like neighbours, and to about 0.03 electron. A positive imbalance makes Vzz more positive, but uneven p orbitals, which aren't counted, often outweigh it.", "Where the asymmetry is near 1, Vzz's sign and axis say little.", "The remaining notes are on the crystal's structure and ground state.", "The electrons with a U may settle in several states, and this is the lowest that a search found in this cell."]}, "run_times": {"this_property": ["r²SCAN+U single point with electric field gradients (10 atoms, 448 k-points, spin-polarised): 60 s on 16 vCPUs (AMD EPYC).", "r²SCAN+U single point (10 atoms, 448 k-points, spin-polarised): 66 s on 16 vCPUs (AMD EPYC).", "Together these used 34 vCPU-minutes."]}}